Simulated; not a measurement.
{"formula": "Y3Ga4Si2", "space_group": "C2/m", "property": "electric field gradients and quadrupole couplings", "method": {"name": "r²SCAN", "program": "dft", "known_error": "In our tests on 74 crystals, 83 quadrupole couplings of various elements lay typically 10% from the measured ones, and within 25% four times in five, though small ones can be far off."}, "notes": ["The gradients are for atoms at rest. Vzz is the tensor's principal value of largest size. A coupling is the size of eQVzz/h, for the isotope's tabulated quadrupole moment Q (Stone, IAEA, INDC(NDS)-0833, 2021). A site's number counts its element's sites in the structure's order."], "caution": "Some of these results are doubtful; see the notes after them.", "structure": {"cell": {"a": 10.848, "b": 4.113, "c": 8.203, "beta": 100.95}, "sites": [["Y", "2a", 0, 0, 0], ["Y", "4i", 0.3326, 0, 0.3353], ["Ga", "4i", 0.0549, 0, 0.3869], ["Ga", "4i", 0.2746, 0, 0.9411], ["Si", "4i", 0.3897, 0, 0.7238]], "relaxed_in": "r²SCAN", "starting_structure": "a calculated one from the Alexandria database"}, "values": {"sites": {"Y1": {"Vzz_1e21_V_per_m2": 1.75, "asymmetry": 0.83}, "Y2": {"Vzz_1e21_V_per_m2": 1.78, "asymmetry": 0.19}, "Ga1": {"Vzz_1e21_V_per_m2": 1.43, "asymmetry": 0.6, "Vzz_axis": "along b", "isotope": "69Ga", "quadrupole_coupling_size_MHz": 5.93, "highest_NQR_line_MHz": 3.14}, "Ga2": {"Vzz_1e21_V_per_m2": -1.26, "asymmetry": 0.68, "Vzz_axis": "along b", "isotope": "69Ga", "quadrupole_coupling_size_MHz": 5.22, "highest_NQR_line_MHz": 2.8}, "Si": {"Vzz_1e21_V_per_m2": -1.35, "asymmetry": 0.37}}}, "ground_state": {"method": "r²SCAN", "program": "dft", "energy_above_hull_meV_per_atom": 2, "magnetic_order": "none"}, "notes_on_the_results": {"notes": ["By Löwdin's projections, Ga1's p orbital along the axis of Vzz holds 0.75 electrons, and the two across it 0.86 each on average; Ga2's p orbital along the axis of Vzz holds 0.81 electrons, and the two across it 0.83 each on average. These counts move charge from anions to cations, so they compare only between sites with like neighbours, and to about 0.03 electron. In our tests an imbalance of under 0.2 electron followed the gradient poorly.", "At Y1, Y2 and Si, a coarser mesh of k-points may change the gradient by up to a quarter, or by 0.04 × 10²¹ V/m² where it is small.", "Where the asymmetry is near 1, Vzz's sign and axis say little."]}, "run_times": {"this_property": ["r²SCAN single point with electric field gradients, 2 runs (9 atoms): 17 s (1,176 k-points) and 31 s (2,400 k-points) on 16 vCPUs (AMD EPYC).", "r²SCAN single point (9 atoms, 576 k-points): 15 s on 16 vCPUs (AMD EPYC).", "Together these used 17 vCPU-minutes."]}}